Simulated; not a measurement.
{"formula": "Ti3AuC", "space_group": "P2_1/m", "property": "plasma frequency and Fermi velocity", "method": {"name": "r²SCAN", "program": "The DFT code and BoltzTraP2 26.3.1", "known_error": "In our tests on 28 metals, its plasma frequencies missed the measured ones by 13% in the median and were mostly too high, most of all in the magnets Fe and FeSn, at 1.7 and 2.6 times the measured."}, "notes": ["BoltzTraP2 interpolated the bands from 1038 irreducible k-points. The sums over the Fermi surface are at 300 K, without spin–orbit coupling. The plasma frequency is Drude's, unscreened. All electrons are taken to have one mean free path λ, which isn't calculated. Correlations that make electrons heavier are left out."], "structure": {"cell": {"a": 6.298, "b": 3.122, "c": 7.361, "beta": 91.96}, "sites": [["Ti", "2e", 0.0923, 0.25, 0.1499], ["Ti", "2e", 0.1572, 0.25, 0.5876], ["Ti", "2e", 0.6376, 0.25, 0.1201], ["Au", "2e", 0.6206, 0.25, 0.6548], ["C", "2e", 0.1376, 0.25, 0.869]], "relaxed_in": "r²SCAN", "starting_structure": "a calculated one from the Alexandria database"}, "values": {"plasma_frequency_eV": 2.37, "rms_fermi_velocity_1e5_m_per_s": 2.29, "resistivity_times_mean_free_path_1e-16_ohm_m2": 21.6, "lowest_plasma_frequency_eV": 1.4, "highest_plasma_frequency_eV": 3.35, "resistivity_times_mean_free_path_along_best_axis_1e-16_ohm_m2": 11.6, "resistivity_times_mean_free_path_along_worst_axis_1e-16_ohm_m2": 53.3}, "ground_state": {"method": "r²SCAN", "program": "dft", "energy_above_hull_meV_per_atom": 92, "magnetic_order": "none"}, "notes_on_the_results": {"notes": ["The plasma frequency is 3.35 eV along b, 1.93 at 5° from the normal to the ab plane and 1.40 at 5° from a, with a root mean square of 2.37. On their own k-mesh, these sums have 0.60 states per eV and atom at the Fermi level.", "The resistivity times λ is 11.6 × 10⁻¹⁶ Ω m² along b, 29.1 at 7° from the normal to the ab plane and 53.3 at 7° from a, with a harmonic mean of 21.6.", "The remaining notes are on the crystal's structure and ground state.", "The crystal lies 92 meV per atom above another structure of this formula, one from Alexandria in space group Pm-3m."]}, "run_times": {"this_property": ["r²SCAN single point with band energies, 5 runs (10 atoms, 320 k-points): from 15 s (bands at 320 k-points) to 41 s (bands at 1,038 k-points) on 16 vCPUs (Intel Xeon), summing to 2.1 min.", "BoltzTraP2, band interpolation and Boltzmann transport, 3 runs (10 atoms, 6 bands): from 3 s (140 irreducible k-points) to 6 s (1,038 irreducible k-points) on 4 vCPUs (AMD EPYC), summing to 12 s.", "Together these used 35 vCPU-minutes."]}}